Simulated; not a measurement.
{"formula": "Ti3Sn2O10", "space_group": "Cmm2", "property": "dielectric response", "method": {"name": "r²SCAN perturbation theory, at 0 K", "program": "dft", "known_error": "In our tests against measurements, in r²SCAN, electronic permittivities over 5, in transition metals' compounds, were typically 16% too high (12 crystals)."}, "notes": ["The indices and the reflectance, at normal incidence, hold well below the gap and above the vibrations, and the polarisability is by Clausius and Mossotti's relation. A single permittivity is a mean over directions, and the single index and the reflectance follow from the mean electronic permittivity. The principal indices are listed lowest first, and the birefringence is their spread.", "Tensors have x along a and y in the plane of a and b, and a Born tensor is that of the atom at its site's listed position, with a row for each direction of the field. An element's sites are numbered in the structure's order.", "The listed frequencies are harmonic, at Γ and transverse, with each degenerate set given once, and a negative one is imaginary. Stability away from Γ wasn't calculated.", "The values leave out spin–orbit coupling.", "The remaining notes are on the crystal's structure and ground state.", "The gap in r²SCAN is typically 20 to 30% too narrow, by our tests."], "caution": "Some of these results are doubtful; see the notes after them.", "values": {"static_permittivity": null, "electronic_permittivity": 5.6, "ionic_permittivity": null, "refractive_index": 2.37, "principal_refractive_indices": [2.278, 2.352, 2.465], "birefringence": 0.187, "reflectance_below_the_gap": 0.165, "electronic_polarisability_Å3_per_formula_unit": 24.0, "static_permittivity_tensor": null, "electronic_permittivity_tensor": [[5.53, 0, 0], [0, 5.19, 0], [0, 0, 6.08]], "born_charges_e": [{"site": "Ti1", "mean": 6.18, "tensor": [[6.81, 0, 0], [0, 5.03, 0], [0, 0, 6.7]]}, {"site": "Ti2", "mean": 5.98, "tensor": [[6.78, 0, 0], [0, 4.34, 0], [0, 0, 6.82]]}, {"site": "Ti3", "mean": 5.98, "tensor": [[6.28, 0, 0], [0, 3.9, 0], [0, 0, 7.75]]}, {"site": "Ti4", "mean": 6.18, "tensor": [[6.72, 0, 0], [0, 5.19, 0], [0, 0, 6.64]]}, {"site": "Ti5", "mean": 6.34, "tensor": [[6.57, 0, 0], [0, 6.84, 0], [0, 0, 5.63]]}, {"site": "Ti6", "mean": 6.4, "tensor": [[5.71, 0, 0], [0, 6.85, 0], [0, 0, 6.63]]}, {"site": "Sn1", "mean": 4.72, "tensor": [[4.83, 0, 0], [0, 3.66, 0], [0, 0, 5.67]]}, {"site": "Sn2", "mean": 4.74, "tensor": [[4.35, 0, 0], [0, 5.23, 0], [0, 0, 4.64]]}, {"site": "Sn3", "mean": 4.75, "tensor": [[4.33, 0, 0], [0, 5.22, 0], [0, 0, 4.68]]}, {"site": "Sn4", "mean": 4.66, "tensor": [[3.5, 0, 0], [0, 4.76, 0], [0, 0, 5.71]]}, {"site": "O1", "mean": -2.6, "tensor": [[-4.14, 0, 0.01], [0, -1.36, 0], [0.03, 0, -2.32]]}, {"site": "O2", "mean": -2.87, "tensor": [[-4.65, 0, 0.82], [0, -1.33, 0], [0.6, 0, -2.62]]}, {"site": "O3", "mean": -2.88, "tensor": [[-4.56, 0, -0.81], [0, -1.34, 0], [-0.66, 0, -2.73]]}, {"site": "O4", "mean": -2.88, "tensor": [[-4.64, 0, -0.74], [0, -1.34, 0], [-0.52, 0, -2.67]]}, {"site": "O5", "mean": -2.64, "tensor": [[-3.13, 0, 0.62], [0, -1.4, 0], [0.69, 0, -3.39]]}, {"site": "O6", "mean": -2.79, "tensor": [[-1.36, 0, 0], [0, -3.26, -0.05], [0, 0.02, -3.74]]}, {"site": "O7", "mean": -2.8, "tensor": [[-1.36, 0, 0], [0, -3.31, -0.01], [0, -0.12, -3.73]]}, {"site": "O8", "mean": -2.6, "tensor": [[-1.42, 0, 0], [0, -3.02, 0.53], [0, 0.62, -3.36]]}, {"site": "O9", "mean": -3.01, "tensor": [[-1.34, 0, 0], [0, -4.57, -0.16], [0, -0.07, -3.11]]}, {"site": "O10", "mean": -2.9, "tensor": [[-1.35, 0, 0], [0, -4.58, -0.72], [0, -0.66, -2.77]]}], "infrared_active_frequencies_cm-1": [-73, -71, 13, 79, 80, 86, 103, 119, 129, 157, 178, 188, 189, 200, 209, 222, 226, 228, 238, 257, 262, 263, 267, 288, 294, 296, 299, 300, 316, 317, 330, 338, 343, 350, 352, 355, 370, 374, 388, 406, 408, 427, 431, 451, 454, 459, 464, 473, 476, 486, 487, 490, 491, 502, 519, 535, 552, 554, 562, 563, 566, 569, 577, 587, 588, 595, 605, 613, 685, 692, 702, 712, 723, 743, 763, 777, 790], "permittivity_that_each_adds": null, "other_optical_frequencies_cm-1": [137, 164, 183, 254, 257, 334, 343, 389, 407, 420], "highest_polar_longitudinal_frequency_cm-1": 791}, "structure": {"cell": {"a": 6.591, "b": 6.597, "c": 15.296}, "sites": [["Ti", "2a", 0, 0, 0], ["Ti", "2a", 0, 0, 0.192], ["Ti", "2a", 0, 0, 0.3916], ["Ti", "2a", 0, 0, 0.591], ["Ti", "2b", 0, 0.5, 0.0917], ["Ti", "2b", 0, 0.5, 0.6894], ["Sn", "2a", 0, 0, 0.791], ["Sn", "2b", 0, 0.5, 0.2893], ["Sn", "2b", 0, 0.5, 0.4926], ["Sn", "2b", 0, 0.5, 0.8946], ["O", "4d", 0.297, 0, 0.3909], ["O", "4d", 0.2999, 0, 0.1869], ["O", "4d", 0.2999, 0, 0.5951], ["O", "4d", 0.3011, 0, 0.9993], ["O", "4d", 0.3088, 0, 0.7879], ["O", "4e", 0, 0.1876, 0.2906], ["O", "4e", 0, 0.1877, 0.4907], ["O", "4e", 0, 0.1913, 0.8978], ["O", "4e", 0, 0.1941, 0.0935], ["O", "4e", 0, 0.1994, 0.6858]], "relaxed_in": "r²SCAN", "starting_structure": "a calculated one from the Materials Project"}, "ground_state": {"method": "r²SCAN", "program": "dft", "energy_above_hull_meV_per_atom": 36, "magnetic_order": "none"}, "notes_on_the_results": {"notes": ["The static permittivity is too unsure to count as a result. A vibration at Γ is imaginary, at 73i cm⁻¹, so in r²SCAN the crystal would distort, unless zero-point motion or heat holds it. The ions' response holds only at a minimum. Moving the atoms along the vibration at 73i cm⁻¹ would lower the space group to Cm. From the electrons and the real vibrations alone, the static permittivity would be 69.6 along a, 162 along b and 52.0 along c, with a mean of 94.7. That leaves out a polar vibration that came out imaginary or at zero, so a real crystal's value may be far higher for a field along that vibration's dipole.", "The lowest optical vibration's kinetic energy is 87% Ti, and the highest one's 100% O.", "By site, the lowest vibration's kinetic energy is 43% Ti5, 24% Ti1 and 19% Ti2."]}, "run_times": {"this_property": ["r²SCAN DFPT Γ-point phonons, permittivity and Born charges with their ground state (30 atoms, 50 k-points, further k-points of its own for the field's response): 3.5 min on 16 vCPUs (AMD EPYC)."]}}